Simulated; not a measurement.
{"formula": "Ta3GaC2", "space_group": "P6_3/mmc", "property": "dilute substitutional solute", "of": {"solute": "O", "on_the_site_of": "C"}, "method": {"name": "r²SCAN supercell, relaxed in a fixed cell and corrected for its strain", "program": "dft", "known_error": "In pure non-magnetic metals, plain r²SCAN missed 22 measured heats of solution by 0.13 eV on average and up to 0.5, 32 changes of volume by 0.6 Å³ and up to 3.8, with transition metals' the worst, and 18 bindings with a vacancy by 0.07 eV and up to 0.2, and all three heats at saturation were 0.3 to 0.7 eV too high; no compound was checked."}, "notes": ["One atom of O took the place of one of C in a supercell of 108 atoms that repeats every 9.3 Å, and the atoms were relaxed in the fixed cell.", "The values leave out spin–orbit coupling."], "values": {"replaces": "C", "heat_of_solution_from_its_element_eV": -2.13, "chemical_potential_of_the_replaced_atom_for_that_heat_from_its_element_eV": -0.97, "heat_of_solution_at_saturation_eV": 1.97, "change_of_volume_Å3_per_solute_atom": 0.4}, "structure": {"cell": {"a": 3.095, "c": 18.964}, "sites": [["Ta", "2a", 0, 0, 0], ["Ta", "4f", "1/3", "2/3", 0.1354], ["Ga", "2b", 0, 0, 0.25], ["C", "4f", "1/3", "2/3", 0.5689]], "relaxed_in": "r²SCAN", "starting_structure": "a calculated one, made by putting other elements into a structure from the Materials Project or the Crystallography Open Database and relaxing it with the learned potential PET-OMat"}, "ground_state": {"method": "r²SCAN", "program": "dft", "energy_above_hull_meV_per_atom": 0, "magnetic_order": "none"}, "notes_on_the_results": {"notes": ["Its heat of solution on C is −2.13 eV, counted from O₂ molecules, so dissolving it gives off heat. That is for the growth of the host that favours the solute most, with a chemical potential, counted from the element at 0 K, of −0.97 eV for C, in equilibrium with solid Ta₂GaC from the Materials Project and solid Ta₂C from the Materials Project. At saturation the heat on C is 1.97 eV, with chemical potentials, counted from the elements at 0 K, of −4.10 eV for O and −0.97 eV for C, in equilibrium with solid Ta₂GaC from the Materials Project, solid Ta₂C from the Materials Project and solid Ta₂O₅ (structure by analogy). That heat depends on how stable solid Ta₂O₅ really is, for which only a predicted structure was used. The higher the heat at saturation, the less dissolves there. The other elements' sites weren't calculated, and may be cheaper.", "Relaxing moves the nearest atoms: 6 Ta by 0.09 Å outwards on average. The O ends 0.05 Å off the site, and as nearest neighbours has 6 Ta at 2.26 to 2.31 Å. By the cell's stress and the host's bulk modulus, each atom of O would swell the crystal by 0.4 Å³, or 3% of a mean atom's volume. This state has no moments, and no run started with one on the solute.", "No site between the atoms was calculated. The cell was relaxed again after the O had been pushed 0.3 Å off its place, so that no symmetry could hold it. That gained no more than 0.02 eV. A lower form may still have been missed. Zero-point motion and the entropy of vibrations are left out."]}, "run_times": {"this_property": ["Choice of a supercell: 2 s on 16 vCPUs (AMD EPYC).", "r²SCAN single point, 3 runs (12 atoms, 1,323 k-points): 25 to 34 s each on 4 vCPUs (Intel Xeon), summing to 93 s.", "r²SCAN single point, 2 runs (108 atoms): 1.9 min (18 k-points, spin-polarised) and 4.2 min (147 k-points) on 16 vCPUs (Intel Xeon).", "r²SCAN relaxation in a fixed cell, 3 runs (108 atoms, 18 k-points): from 95 s (5 steps) to 2.0 min (7 steps) on 16 vCPUs, summing to 5.2 min.", "Together these used 3.1 vCPU-hours.", "Its runs, timed or not, include those on the perfect crystal, but not any shared ones behind its elements' energies and its competing phases."]}}